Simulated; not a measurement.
{"formula": "MgS", "space_group": "Fm-3m", "property": "large polarons", "method": {"name": "r²SCAN, by Fröhlich's model and Feynman's solution of it, from the band masses, the Born charges and the vibrations at Γ", "program": "dft", "known_error": "In our tests on six simple semiconductors and halides, the electrons' coupling lay within 20% of the value that follows from measurements in five (listed by Devreese, arXiv:cond-mat/0004497) and was half of it in CuCl (whose measured phonon we took from memory), and holes, edges of d or f bands and compounds of Pb, Bi or Po weren't tested."}, "notes": ["Masses are in electron masses, at the polar phonons' energy from each band edge, and α is the Fröhlich coupling. The model leaves out short-range forces, which can trap a carrier whatever its α.", "The remaining notes are on the crystal's structure and ground state.", "The gap in r²SCAN is typically 20 to 30% too narrow, by our tests."], "caution": "The crystal's structure or ground state is in some doubt; see the notes after the results.", "structure": {"cell": {"a": 5.204}, "sites": [["Mg", "4a", 0, 0, 0], ["S", "4b", 0.5, 0.5, 0.5]], "relaxed_in": "r²SCAN", "starting_structure": "a measured one from the Crystallography Open Database"}, "values": {"electron_frohlich_coupling": 1.34, "electron_polaron_binding_meV": 69, "electron_polaron_mass_m_e": 0.46, "hole_frohlich_coupling": 2.37, "hole_polaron_binding_meV": 124, "hole_polaron_mass_m_e": 1.9, "mean_longitudinal_polar_phonon_meV": 50}, "ground_state": {"method": "r²SCAN", "program": "dft", "energy_above_hull_meV_per_atom": 0, "magnetic_order": "none"}, "notes_on_the_results": {"notes": ["ε∞ is 4.90 and ε₀ is 14.5, and 1/ε∞ − 1/ε₀, as a mean over directions, is 0.135. The longitudinal polar modes that screen most lie at about 50 meV.", "Electrons, at X: the conductivity mass is 0.36, and α uses ⟨√m⟩² = 0.36. Summed over the polar modes, α is 1.34, and with a mean phonon of 50 meV the length √(ħ/2mω) is 14.4 Å. The polaron is bound by 68.8 meV, and its mass is 0.46.", "Holes, at Γ: the conductivity mass is 1.1, and α uses ⟨√m⟩² = 1.1, over 3 bands. Summed over the polar modes, α is 2.37, and with a mean phonon of 50 meV the length √(ħ/2mω) is 8.1 Å. The polaron is bound by 124 meV, and its mass is 1.9. With the band's anisotropy, the coupling is taken to add to the polaron's mass as α = 2.65 would in a round band. The bands' mixing, which is left out, would make the polaron heavier. By direction and band, the masses run from about 0.21 to 5.5 or more, so one mass stands for them only roughly.", "The remaining notes are on the crystal's structure and ground state.", "Learned potentials relaxed some other structures of this formula and put them higher, and DFT didn't calculate them, so one may still be lower."]}, "run_times": {"this_property": ["r²SCAN DFPT Γ-point phonons, permittivity and Born charges with their ground state (2 atoms, 6×6×6 k-mesh, 6×6×6 k-mesh for the field's response in a reduced basis): 10 s on 4 vCPUs (AMD EPYC).", "r²SCAN single point with band energies, 2 runs (2 atoms, 6×6×6 k-mesh): 1 s (bands at 56 k-points) and 1 s (bands at 49 k-points) on 4 vCPUs (AMD EPYC).", "Together these used 48 vCPU-seconds."]}}